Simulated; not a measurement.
{"formula": "MnFe5", "space_group": "Cm", "property": "relaxed structure and formation energy", "method": {"name": "r²SCAN", "program": "dft", "known_error": "On magnetic metals in our tests, it missed measured formation enthalpies by 0.08 eV per atom and volumes by 2% on average. Its competing phases and elements may have used any of our builds. Put on one zero, their energies agreed within 0.13 meV per atom in nine of ten, but about one magnetic run in fifty ended in another state."}, "notes": ["A learned potential took the relaxation's first steps, and DFT finished it. No distortion of lower symmetry was looked for, except any that an order of spins or orbitals brings, so the crystal may be unstable against one.", "The hull is built from a list of measured and predicted phases of these elements, in the same method. Most of those were relaxed by a learned potential and then loosely by DFT, which in a few left the potential's cell as it was.", "In our tests the cohesive energies of 22 transition metals missed by 0.4 eV per atom on average, and a compound carries its elements' errors in proportion.", "The states at the Fermi level are averaged over about 0.1 eV.", "A label such as Fe1 counts that element's sites, in the structure's order.", "The formation energy is relative to antiferromagnetic δ-Mn (lower in r²SCAN than its usual form) and ferromagnetic bcc Fe.", "Our list of phases has no other structure of this formula, so none was compared.", "r²SCAN puts the magnetic metals Cr, Fe and Co too low in energy beside many of their compounds, so one that has been made can seem unstable, most of all where that element is among its competing phases. In our tests, the formation energies of CoSb, Co₂P, Zr₂Co, HfCo₂, FeGe, FeSi and Cr₃Si lay about 0.1 to 0.2 eV per atom above measured ones, but those of Pt's alloys with Cr or Fe (CrPt₃, FePt, FePt₃ and Fe₃Pt) lay about as far below.", "r²SCAN can give a metal moments that are too large, or that the real one lacks, and can choose the wrong order."], "structure": {"cell": {"a": 9.824, "b": 2.463, "c": 6.408, "beta": 103.04}, "sites": [["Mn", "2a", 0, 0, 0], ["Fe", "2a", 0.071, 0, 0.6425], ["Fe", "2a", 0.3292, 0, 0.6586], ["Fe", "2a", 0.4052, 0, 0.3135], ["Fe", "2a", 0.6633, 0, 0.329], ["Fe", "2a", 0.739, 0, 0.9777]], "relaxed_in": "r²SCAN", "before_relaxation": {"source": "a calculated one from the Alexandria database", "space_group": "Cm", "cell": {"a": 8.903, "b": 2.462, "c": 5.791, "beta": 103.71}, "sites": [["Mn", "2a", 0, 0, 0], ["Fe", "2a", 0.0555, 0, 0.6127], ["Fe", "2a", 0.3328, 0, 0.6673], ["Fe", "2a", 0.3891, 0, 0.2793], ["Fe", "2a", 0.6673, 0, 0.3344], ["Fe", "2a", 0.7232, 0, 0.946]]}}, "values": {"formation_energy_eV_per_atom": 0.149, "energy_above_hull_meV_per_atom": 149, "cohesive_energy_eV_per_atom": 4.28, "band_gap_eV": 0.0, "states_at_fermi_level_per_eV_per_atom": 0.67, "unenhanced_sommerfeld_coefficient_mJ_per_K2_per_mol_of_atoms": 1.59, "density_g_per_cm3": 7.35, "volume_Å3_per_atom": 12.59, "magnetic_order": "ferromagnetic", "kind_of_order_is_decided_in_this_method": true, "net_moment_μB_per_formula_unit": 17.66, "dimensions_of_bonding": 3, "is_polar": true, "nearest_neighbours_Å": {"Fe–Fe": 2.46, "Mn–Mn": 2.46}, "neighbours": {"Mn": "2 Mn at 2.46 Å and 10 Fe at 2.54 to 2.73 Å [anticuboctahedron]", "Fe1": "11 Fe at 2.46 to 2.70 Å and 1 Mn at 2.54 Å [anticuboctahedron]", "Fe2": "10 Fe at 2.46 to 2.70 Å and 2 Mn at 2.73 Å [anticuboctahedron]", "Fe3": "10 Fe at 2.46 to 2.70 Å and 2 Mn at 2.69 Å [anticuboctahedron]", "Fe4": "10 Fe at 2.46 to 2.70 Å and 2 Mn at 2.65 Å [anticuboctahedron]", "Fe5": "9 Fe at 2.46 to 2.70 Å and 3 Mn (1 at 2.54 and 2 at 2.68 Å) [anticuboctahedron]"}, "lowest_mixture_of_other_formulas": [{"formula": "Fe", "share_of_atoms": 0.833}, {"formula": "Mn", "share_of_atoms": 0.167}], "energy_above_that_mixture_meV_per_atom": 149}, "run_times": {"relaxation_and_ground_state": ["The learned potential PET-OMat, first guess at the structure, which DFT may not use (6 atoms): 8 s on 4 vCPUs (AMD EPYC).", "r²SCAN single point, 23 runs (6 atoms, spin-polarised): from 10 s (144 k-points) to 67 s (768 k-points, light settings) on 4 vCPUs (AMD EPYC), summing to 12 min.", "r²SCAN single point, 29 runs (spin-polarised): from 11 s (12 atoms, 324 k-points, light settings) to 37 s (12 atoms, 576 k-points) on 16 vCPUs (AMD EPYC), summing to 7.4 min.", "r²SCAN relaxation, 6 runs (spin-polarised): from 13 s (6 atoms, 540 k-points, 2 steps) to 39 s (12 atoms, 300 k-points, 8 steps) on 16 vCPUs (AMD EPYC), summing to 2.5 min.", "r²SCAN single point, 5 runs (6 atoms, 648 k-points, spin-polarised, light settings): 78 s to 1.8 min each on 4 vCPUs (AMD EPYC), summing to 7.5 min.", "r²SCAN single point with band energies, 2 runs (6 atoms, 1,152 k-points, spin-polarised): 35 s (bands at 431 k-points) and 41 s (bands at 430 k-points) on 16 vCPUs (AMD EPYC).", "Together these used 4.3 vCPU-hours."]}}